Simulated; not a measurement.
{"formula": "Sc6Fe2In", "space_group": "Immm", "property": "orbital make-up of the electronic states", "method": {"name": "r²SCAN, with Löwdin's projections of the states", "program": "our DFT code", "known_error": "In our tests on 61 crystals, our DFT code and VASP agreed within 0.05 eV on a centre and 1 point on a share nine times in ten, but another choice of orbitals often changes a share by 10 to 60% of itself, and typically moves a centre by 0.1 eV, or by 0.3 for an early metal's d and 0.7 for a metal's p."}, "notes": ["Our DFT code projects the states on free atoms' orbitals, made orthogonal by Löwdin's method, and our own script averages over energy, so counts and shares are approximate.", "A shell's centre is the mean energy of the middle 80% of its filled states, over all its element's atoms, and its marks are the means around their 10% and 90% points. Its count includes its share of the bonds, so a formally empty shell has one too.", "Energies are from the Fermi level, and states are counted down to −12 eV, or −17 for Sc 3d, In 5s and In 5p. A shell may have gaps between its marks, so its centre is a mean and needn't be a level. Weight in a distant band can pull a mark far out, and the centre too.", "Densities of states are of both spins, and are converged to about 5%, except beside narrow peaks and in dips. Those at the Fermi level are averaged over about 0.1 eV, so beside a steep edge they take in its tail.", "The rest of the states lies in shells that aren't named, such as most elements' outer s, or in no orbital, as between the atoms. Most metals' empty p shells aren't projected on, so their neighbours' counts and shares take in part of that weight.", "The d shell of Sc is wide enough to take in part of the neighbours' states, so its weight in the filled states and at the Fermi level can be too high.", "These states are calculated without spin–orbit coupling, which would split In 5p.", "The remaining notes are on the crystal's structure and ground state.", "r²SCAN puts the magnetic metals Cr, Fe and Co too low in energy beside many of their compounds, so one that has been made can seem unstable, most of all where that element is among its competing phases.", "r²SCAN can give a metal moments that are too large, or that the real one lacks, and can choose the wrong order."], "structure": {"cell": {"a": 8.944, "b": 8.924, "c": 9.482}, "sites": [["Sc", "8l", 0, 0.286, 0.239], ["Sc", "8m", 0.2046, 0, 0.1868], ["Sc", "8n", 0.2856, 0.3106, 0], ["Fe", "4g", 0, 0.1256, 0], ["Fe", "4i", 0, 0, 0.3847], ["In", "2b", 0, 0.5, 0.5], ["In", "2d", 0.5, 0, 0.5]], "relaxed_in": "r²SCAN", "starting_structure": "a calculated one from the Alexandria database"}, "values": {"filled_shells": {"Sc 3d": {"electrons_per_atom": 1.8, "centre_eV": -1.28, "lower_mark_eV": -3.1, "upper_mark_eV": -0.2}, "Fe 3d": {"electrons_per_atom": 6.9, "centre_eV": -2.25, "lower_mark_eV": -3.5, "upper_mark_eV": -0.8}, "In 5s": {"electrons_per_atom": 1.3, "centre_eV": -5.83, "lower_mark_eV": -6.8, "upper_mark_eV": -3.1}, "In 5p": {"electrons_per_atom": 3.0, "centre_eV": -1.88, "lower_mark_eV": -3.7, "upper_mark_eV": -0.6}}, "states_at_the_fermi_level_per_eV_per_atom": 0.82, "mean_states_per_eV_per_atom_in_ranges_from_the_fermi_level": {"−1.5 to 0 eV": 1.0, "−0.3 to 0 eV": 0.92, "0 to 0.3 eV": 0.76, "0 to 1.5 eV": 1.26}, "shares_at_the_fermi_level_percent": {"Sc 3d": 65, "Fe 3d": 15, "In 5p": 3, "the rest": 16}, "states_at_the_fermi_level_per_eV_per_atom_of_its_element": {"Sc 3d": 0.81, "Fe 3d": 0.57, "In 5s": 0.02, "In 5p": 0.25}}, "ground_state": {"method": "r²SCAN", "program": "our DFT code", "energy_above_hull_meV_per_atom": 56, "magnetic_order": "ferromagnetic"}, "notes_on_the_results": {"notes": ["Within 1.5 eV of the Fermi level the density of states, per eV and atom and averaged over about 0.1 eV, is highest (1.79) at +1.25 eV. Within 1.5 eV of the Fermi level it is lowest (0.75) at +0.10 eV."]}, "run_times": {"this_property": ["Our DFT code, r²SCAN single point with density of states (18 atoms, 6×6×6 k-mesh, 11×11×11 k-mesh for the density of states, spin-polarised): 4.7 min on 16 vCPUs (Intel Xeon)."]}}